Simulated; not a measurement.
{"formula": "RbK3Zn2Pb2", "space_group": "Pm", "property": "orbital make-up of the electronic states", "method": {"name": "r²SCAN, with Löwdin's projections of the states", "program": "our DFT code", "known_error": "In our tests on 61 crystals, our DFT code and VASP agreed within 0.05 eV on a centre and 1 point on a share nine times in ten, but another choice of orbitals often changes a share by 10 to 60% of itself, and typically moves a centre by 0.1 eV, or by 0.3 for an early metal's d and 0.7 for a metal's p."}, "notes": ["Our DFT code projects the states on free atoms' orbitals, made orthogonal by Löwdin's method, and our own script averages over energy, so counts and shares are approximate.", "A shell's centre is the mean energy of the middle 80% of its filled states, over all its element's atoms, and its marks are the means around their 10% and 90% points. Its count includes its share of the bonds, so a formally empty shell has one too.", "In our tests against measurement (in arXiv:1505.05245 and arXiv:2007.11150), r²SCAN put the d states of Zn and Cd 1.6 to 3.2 eV too high.", "Energies are from the valence-band top, and states are counted down to −17 eV. A shell may have gaps between its marks, so its centre is a mean and needn't be a level. Weight in a distant band can pull a mark far out, and the centre too.", "The shares of the highest filled and the lowest empty state are means over any states that are degenerate with them. Those within 0.3 eV can differ, since a flatter band nearby can outweigh that state.", "These states are calculated without spin–orbit coupling, which would split Pb 6p and Rb 4p.", "The remaining notes are on the crystal's structure and ground state.", "Without spin–orbit coupling, the gap in r²SCAN of a compound of Pb, Bi or Po can be far wider than the real one, as it is in PbTe and Bi₂Te₃."], "caution": "Some of these results are doubtful; see the notes after them.", "structure": {"cell": {"a": 6.801, "b": 6.506, "c": 7.073, "beta": 106.68}, "sites": [["Rb", "1a", 0, 0, 0], ["K", "1a", 0.343, 0, 0.6644], ["K", "1b", 0.0543, 0.5, 0.3488], ["K", "1b", 0.7081, 0.5, 0.6805], ["Zn", "2c", 0.531, 0.2501, 0.1727], ["Pb", "1a", 0.7719, 0, 0.4364], ["Pb", "1b", 0.2815, 0.5, 0.9158]], "relaxed_in": "r²SCAN", "starting_structure": "a calculated one from the Open Quantum Materials Database"}, "values": {"filled_shells": {"Rb 4p": {"electrons_per_atom": 6.0, "centre_eV": -12.62, "lower_mark_eV": -12.7, "upper_mark_eV": -12.6}, "K 3p": {"electrons_per_atom": 6.0, "centre_eV": -15.47, "lower_mark_eV": -15.6, "upper_mark_eV": -15.4}, "Zn 3d": {"electrons_per_atom": 10.0, "centre_eV": -7.18, "lower_mark_eV": -7.3, "upper_mark_eV": -7.0}, "Pb 6s": {"electrons_per_atom": 1.8, "centre_eV": -8.17, "lower_mark_eV": -9.0, "upper_mark_eV": -4.7}, "Pb 6p": {"electrons_per_atom": 4.0, "centre_eV": -1.18, "lower_mark_eV": -3.5, "upper_mark_eV": -0.3}}, "shares_within_0.3_eV_of_the_valence_band_top_percent": {"Pb 6p": 83, "Zn 3d": 1, "the rest": 16}, "shares_within_0.3_eV_of_the_conduction_band_bottom_percent": {"Pb 6p": 17, "Pb 6s": 1, "the rest": 82}, "shares_of_the_highest_filled_state_percent": {"Pb 6p": 89, "Zn 3d": 1, "the rest": 10}, "shares_of_the_lowest_empty_state_percent": {"Pb 6p": 16, "Pb 6s": 4, "the rest": 80}}, "ground_state": {"method": "r²SCAN", "program": "our DFT code", "energy_above_hull_meV_per_atom": 7, "magnetic_order": "none"}, "notes_on_the_results": {"notes": ["The highest energy at which Rb 4p holds most of the states is −12.56 eV, and the next band begins 3.45 eV above that. The highest energy at which K 3p holds most of the states is −15.31 eV, and the next band begins 2.65 eV above that.", "The rest of the states lies in shells that aren't named, such as most elements' outer s, or in no orbital, as between the atoms. At the conduction-band bottom it is so large that the named shells are a poor description. Most metals' empty p shells aren't projected on, so their neighbours' counts and shares take in part of that weight."]}, "run_times": {"this_property": ["Our DFT code, r²SCAN single point with density of states (8 atoms, 5×5×5 k-mesh, 648-point k-mesh for the density of states): 87 s on 16 vCPUs (Intel Xeon)."]}}